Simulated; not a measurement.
{"formula": "Cs2LiInCl6", "space_group": "R-3m", "property": "electronic permittivity and Born charges", "method": {"name": "HSE06 perturbation theory, with the ions held, on the structure from r²SCAN+rVV10", "program": "dft", "known_error": "In our tests of HSE06 on 19 crystals without moments, the electronic permittivity was typically 2% from the measured one, and at worst 35% too low."}, "notes": ["The indices and the reflectance, at normal incidence, hold well below the gap and above the vibrations, and the polarisability is by Clausius and Mossotti's relation. A single permittivity is a mean over directions, and the single index and the reflectance follow from the mean electronic permittivity. The principal indices are listed lowest first, and the birefringence is their spread.", "Tensors have x along a and y in the plane of a and b, and a Born tensor is that of the atom at its site's listed position, with a row for each direction of the field. An element's sites are numbered in the structure's order.", "The structure's stability wasn't tested in HSE06.", "The remaining notes are on the crystal's structure and ground state.", "The gap of a halide in r²SCAN+rVV10 is typically 25 to 35% too narrow, by our tests."], "caution": "Some of these results are doubtful; see the notes after them.", "values": {"electronic_permittivity": 2.88, "refractive_index": 1.7, "principal_refractive_indices": [1.695, 1.695, 1.7], "birefringence": 0.006, "reflectance_below_the_gap": 0.067, "electronic_polarisability_Å3_per_formula_unit": 25.1, "electronic_permittivity_tensor": [[2.87, 0, 0], [0, 2.87, 0], [0, 0, 2.89]], "born_charges_e": [{"site": "Cs1", "mean": 1.34, "tensor": [[1.35, 0, 0], [0, 1.35, 0], [0, 0, 1.31]]}, {"site": "Cs2", "mean": 1.38, "tensor": [[1.41, 0, 0], [0, 1.41, 0], [0, 0, 1.31]]}, {"site": "Li", "mean": 1.29, "tensor": [[1.21, 0, 0], [0, 1.21, 0], [0, 0, 1.44]]}, {"site": "In1", "mean": 3.27, "tensor": [[3.31, 0, 0], [0, 3.31, 0], [0, 0, 3.18]]}, {"site": "In2", "mean": 3.09, "tensor": [[3.01, 0, 0], [0, 3.01, 0], [0, 0, 3.26]]}, {"site": "Cl1", "mean": -1.18, "tensor": [[-1.25, 0.2, 0.28], [0.2, -1.02, -0.16], [0.21, -0.12, -1.25]]}, {"site": "Cl2", "mean": -1.22, "tensor": [[-1.42, 0.31, -0.42], [0.31, -1.06, 0.24], [-0.41, 0.23, -1.18]]}]}, "structure": {"cell": {"a": 7.253, "c": 35.947}, "sites": [["Cs", "6c", 0, 0, 0.1261], ["Cs", "6c", 0, 0, 0.2901], ["Li", "6c", 0, 0, 0.4119], ["In", "3a", 0, 0, 0], ["In", "3b", 0, 0, 0.5], ["Cl", "18h", 0.1604, 0.8396, 0.4579], ["Cl", "18h", 0.1639, 0.8361, 0.0405]], "relaxed_in": "r²SCAN+rVV10", "starting_structure": "a measured one from the Crystallography Open Database"}, "ground_state": {"method": "r²SCAN+rVV10", "program": "dft", "energy_above_hull_meV_per_atom": 0, "magnetic_order": "none"}, "notes_on_the_results": {"notes": ["Those differ slightly, which adds to the error of any difference between the runs, and can by itself fail a check.", "The field's k-mesh was a little too coarse. So HSE06's response is corrected by two thirds of the change that r²SCAN shows from that mesh to a converged one, since HSE06's electronic permittivity changed by about that share in our tests. Uncorrected, the mean electronic permittivity is 2.85.", "The remaining notes are on the crystal's structure and ground state.", "Learned potentials relaxed some other structures of this formula and put them higher, and DFT didn't calculate them, so one may still be lower."]}, "run_times": {"this_property": ["HSE06 single point (20 atoms, 4 k-points): 8 s on 16 vCPUs (AMD EPYC).", "HSE06 DFPT permittivity and Born charges with their ground state (20 atoms, 4 k-points): 5.4 min on 16 vCPUs (AMD EPYC).", "r²SCAN DFPT permittivity and Born charges with their ground state (20 atoms, 4 k-points): 2.5 min on 4 vCPUs (AMD EPYC).", "r²SCAN DFPT permittivity and Born charges with their ground state (20 atoms, 25 k-points, further k-points of its own for the field's response): 14 s on 16 vCPUs (AMD EPYC).", "Together these used 1.7 vCPU-hours."]}}